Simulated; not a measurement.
{"formula": "SrCeO3", "space_group": "Pnma", "property": "refractive index and optical absorption", "method": {"name": "r²SCAN by independent particles, moved to HSE06's gap, without excitons, local fields, phonons or spin–orbit coupling", "program": "dft", "known_error": "In our tests on 54 crystals with direct gaps over 1.2 eV, it missed the refractive index measured below the gap by 3% on average, while Abbe numbers were about a quarter too high, and absorption near the edge was often only half the measured."}, "notes": ["r²SCAN misplaces the f levels of Ce, so the transitions from or to them are unreliable.", "The onsets share the error of HSE06's gap. In our three tests on gaps that end in an empty f level, HSE06 without spin–orbit coupling lay 0 to 1.1 eV above the measured optical gap.", "The remaining notes are on the crystal's structure and ground state.", "The gap in r²SCAN is typically 20 to 30% too narrow, by our tests."], "caution": "Some of these results are doubtful; see the notes after them.", "values": {"refractive_index_at_long_wavelengths": 2.03, "electronic_permittivity": 4.11, "refractive_index_at_589_nm": 2.08, "refractive_index_at_589_nm_by_polarisation": {"along a": 2.09, "along b": 2.07, "along c": 2.09}, "birefringence_at_long_wavelengths": 0.02, "birefringence_at_589_nm": 0.021, "abbe_number": 25, "onset_of_direct_absorption_at_1_per_μm_eV": 4.43, "onset_above_band_gap_eV": 0.21, "onset_of_direct_absorption_at_10_per_μm_eV": 4.62, "direct_absorption_at_589_nm_per_μm": 0, "efficiency_of_an_ideal_solar_cell_0.5_μm_thick_by_direct_absorption_percent": 0.0}, "structure": {"cell": {"a": 6.172, "b": 8.599, "c": 6.008}, "sites": [["Sr", "4c", 0.0479, 0.25, 0.4864], ["Ce", "4a", 0, 0, 0], ["O", "4c", 0.4542, 0.25, 0.6083], ["O", "8d", 0.2015, 0.5585, 0.7009]], "relaxed_in": "r²SCAN", "starting_structure": "a calculated one from the Materials Project"}, "ground_state": {"method": "r²SCAN", "program": "dft", "energy_above_hull_meV_per_atom": 21, "magnetic_order": "none"}, "notes_on_the_results": {"notes": ["Every transition is moved up by 1.64 eV, which makes the least direct gap 4.22 eV, as in HSE06. That is also its band gap.", "The transition across r²SCAN's least direct gap, at Γ, is forbidden or nearly so: its Kane energy 2|p|²/m is under 0.01 eV. The first transition at that point whose mean Kane energy is 1 eV or more lies 1.55 eV higher.", "The polarisations' onsets lie close together: their spread, from where one reaches 1 per μm to where all do, is 0.07 eV.", "Up to 11 eV, the mean ε₂, smoothed, has peaks of 5.0 at 5.5 eV and 4.9 at 9.6 eV.", "Spin–orbit coupling, which is left out, narrows the least direct gap by 0.23 eV, and may move the onsets by as much.", "The remaining notes are on the crystal's structure and ground state.", "Learned potentials relaxed some other structures of this formula and put them higher, and DFT didn't calculate them, so one may still be lower."]}, "run_times": {"this_property": ["HSE06 single point with band energies (20 atoms, 36 k-points, bands at 6 k-points): 3.1 min on 16 vCPUs (Intel Xeon).", "r²SCAN single point with independent-particle optics, 2 runs (20 atoms, 72 k-points): 34 s (1 k-point for the optics, 102 empty bands) and 9.2 min (134 empty bands) on 4 vCPUs (AMD EPYC).", "Together these used 89 vCPU-minutes."]}}